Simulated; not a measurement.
{"formula": "Cs4SeS", "space_group": "P4/mmm", "property": "band gap", "method": {"name": "HSE06, without phonons or spin–orbit coupling, but for the values that name the coupling", "program": "dft", "known_error": "In our tests on 150 semiconductors to which it gave 1 to 4 eV, HSE06 missed the measured gap by 0.3 eV on average, and was up to about 1 eV too narrow in ionic ones."}, "values": {"band_gap_eV": 2.8, "gap_type": "direct", "valence_top_at": "Γ", "conduction_bottom_at": "Γ", "least_direct_gap_eV": 2.8, "band_gap_with_spin_orbit_eV": 2.77}, "structure": {"cell": {"a": 5.797, "c": 8.231}, "sites": [["Cs", "4i", 0, 0.5, 0.2573], ["Se", "1a", 0, 0, 0], ["S", "1d", 0.5, 0.5, 0.5]], "relaxed_in": "r²SCAN+rVV10", "starting_structure": "a calculated one from the Open Quantum Materials Database"}, "ground_state": {"method": "r²SCAN+rVV10", "program": "dft", "energy_above_hull_meV_per_atom": 18, "band_gap_eV": 2.11, "magnetic_order": "none"}, "notes_on_the_results": {"notes": ["The gap with spin–orbit coupling is HSE06's, less the 0.03 eV that the coupling takes from the gap in r²SCAN on this structure."]}, "run_times": {"this_property": ["HSE06 single point (6 atoms, 32 k-points): 13 s on 16 vCPUs (Intel Xeon).", "r²SCAN single point, 2 runs (6 atoms): 3 s (36 k-points) and 6 s (150 k-points) on 4 vCPUs (AMD EPYC).", "r²SCAN single point with band energies, 2 runs (6 atoms, 36 k-points): 5 s (bands at 22 k-points) and 11 s (bands at 65 k-points) on 4 vCPUs.", "r²SCAN+SOC single point with band energies (6 atoms, 36 k-points, with a search for the band edges over many further k-points): 7 s on 16 vCPUs (Intel Xeon).", "Together these used 7.0 vCPU-minutes.", "Of these, the runs added for a study of the band edges with spin–orbit coupling (methods run: r²SCAN, r²SCAN+SOC) used 3.5 vCPU-minutes.", "A calculation may also rest on runs that weren't added for it."]}}